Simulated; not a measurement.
{"formula": "CaPtCuSi2", "space_group": "I-4m2", "property": "relaxed structure and formation energy", "method": {"name": "r²SCAN", "program": "dft", "known_error": "On alloys and other crystals with few anions or none in our tests, it missed measured formation enthalpies by 0.05 eV per atom and volumes by 1.5% on average. Its competing phases and elements may have used any of our builds. Put on one zero, their energies agreed within 0.13 meV per atom in nine of ten, but about one magnetic run in fifty ended in another state."}, "notes": ["A learned potential took the relaxation's first steps, and DFT finished it. No distortion of lower symmetry was looked for, except any that an order of spins or orbitals brings, so the crystal may be unstable against one.", "The values with spin–orbit coupling rest on a further run, with no atom moved. All the others leave it out.", "The hull is built from a list of measured and predicted phases of these elements, in the same method. Most of those were relaxed by a learned potential and then loosely by DFT, which in a few left the potential's cell as it was.", "In our tests the cohesive energies of 22 transition metals missed by 0.4 eV per atom on average, and a compound carries its elements' errors in proportion.", "The states at the Fermi level are averaged over about 0.1 eV.", "The formation energy is relative to fcc Ca, fcc Pt, fcc Cu and diamond Si.", "Our list of phases has no other structure of this formula, so none was compared."], "values": {"formation_energy_eV_per_atom": -0.715, "energy_above_hull_meV_per_atom": 13, "cohesive_energy_eV_per_atom": 4.91, "band_gap_eV": 0.0, "states_at_fermi_level_per_eV_per_atom": 0.42, "unenhanced_sommerfeld_coefficient_mJ_per_K2_per_mol_of_atoms": 0.99, "density_g_per_cm3": 7.04, "volume_Å3_per_atom": 16.74, "magnetic_order": "none", "formation_energy_with_spin_orbit_eV_per_atom": -0.707, "band_gap_with_spin_orbit_eV": 0.0, "states_at_fermi_level_with_spin_orbit_per_eV_per_atom": 0.42, "dimensions_of_bonding": 3, "is_polar": false, "nearest_neighbours_Å": {"Si–Si": 2.39, "Cu–Si": 2.42, "Pt–Si": 2.42, "Ca–Si": 3.15}, "neighbours": {"Ca": "8 Si at 3.15 Å, 4 Pt at 3.21 Å and 4 Cu at 3.21 Å [2 more Si at 3.74 Å]", "Pt": "4 Si at 2.42 Å, 4 Cu at 2.91 Å and 4 Ca at 3.21 Å", "Cu": "4 Si at 2.42 Å, 4 Pt at 2.91 Å and 4 Ca at 3.21 Å", "Si": "1 Si at 2.39 Å, 2 Pt at 2.42 Å, 2 Cu at 2.42 Å and 4 Ca at 3.15 Å [1 more Ca at 3.74 Å]"}, "lowest_mixture_of_other_formulas": [{"formula": "Ca2Pt3CuSi4", "space_group": "P-4m2", "share_of_atoms": 0.667, "formation_energy_eV_per_atom": -0.876, "structure_is_from": "Alexandria"}, {"formula": "CaCu2Si2", "space_group": "I4/mmm", "share_of_atoms": 0.333, "formation_energy_eV_per_atom": -0.432, "structure_is_from": "the Materials Project"}], "energy_above_that_mixture_meV_per_atom": 13}, "structure": {"cell": {"a": 4.116, "c": 9.878}, "sites": [["Ca", "2a", 0, 0, 0], ["Pt", "2c", 0, 0.5, 0.25], ["Cu", "2d", 0, 0.5, 0.75], ["Si", "4e", 0, 0, 0.379]], "relaxed_in": "r²SCAN", "before_relaxation": {"source": "a calculated one from the Alexandria database", "space_group": "I-4m2", "cell": {"a": 4.149, "c": 9.933}, "sites": [["Ca", "2a", 0, 0, 0], ["Pt", "2c", 0, 0.5, 0.25], ["Cu", "2d", 0, 0.5, 0.75], ["Si", "4e", 0, 0, 0.3794]]}}, "notes_on_the_results": {"notes": ["No lower state came from starting with parallel or opposed spins."]}, "run_times": {"relaxation_and_ground_state": ["The learned potential PET-MAD, first guess at the structure, which DFT may not use (5 atoms): 17 s on 4 vCPUs (AMD EPYC).", "r²SCAN single point, 11 runs: from 5 s (5 atoms, 432 k-points, light settings) to 22 s (10 atoms, 196 k-points, spin-polarised, light settings) on 4 vCPUs (AMD EPYC), summing to 2.0 min.", "r²SCAN single point (10 atoms, 256 k-points, spin-polarised, light settings): 13 s on 16 vCPUs (AMD EPYC).", "r²SCAN relaxation, 2 runs (5 atoms, 5 steps): 12 s (512 k-points) and 22 s (1,125 k-points) on 4 vCPUs (AMD EPYC).", "r²SCAN single point with band energies (5 atoms, 512 k-points, bands at 284 k-points): 25 s on 4 vCPUs (AMD EPYC).", "r²SCAN single point with density of states (5 atoms, 243 k-points, 1,944-point k-mesh for the density of states): 17 s on 4 vCPUs (AMD EPYC).", "r²SCAN+SOC single point with density of states (5 atoms, 243 k-points, 1,944-point k-mesh for the density of states): 13 s on 16 vCPUs (AMD EPYC).", "Together these used 21 vCPU-minutes."]}}